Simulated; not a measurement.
{"formula": "Ba2SnS4", "space_group": "Ama2", "property": "Mössbauer parameters", "of": {"nucleus": "119Sn"}, "method": {"name": "r²SCAN+rVV10", "program": "dft", "known_error": "In our tests its isomer shifts missed 27 measured ones by 0.12 mm/s on average, and its splittings were typically a quarter off, and too large for tin(II)."}, "notes": ["The parameters are for atoms at rest. Velocities are for the γ ray of 23.87 keV. The splitting has the sign of eQVzz, for the excited level's tabulated quadrupole moment Q of −132 mb (Stone, IAEA, INDC(NDS)-0833, 2021).", "The isomer shift is against CaSnO₃ or SnO₂, from the density at the nucleus by a straight line that is fitted to the measured shifts of 27 sites. How well it ranks similar crystals hasn't been tested.", "Spin–orbit coupling is left out, which can move the gradients at and beside Sn. In our tests it moved some heavy elements' by next to nothing, and Bi's in Bi₂Se₃ by over half.", "The remaining notes are on the crystal's structure and ground state.", "The gap in r²SCAN+rVV10 is typically 20 to 30% too narrow, by our tests."], "caution": "The crystal's structure or ground state is in some doubt; see the notes after the results.", "structure": {"cell": {"a": 10.34, "b": 10.694, "c": 7.582}, "sites": [["Ba", "4a", 0, 0, 0], ["Ba", "4b", 0.25, 0.1885, 0.4589], ["Sn", "4b", 0.25, 0.2795, 0.9715], ["S", "4b", 0.25, 0.0791, 0.8226], ["S", "4b", 0.25, 0.4335, 0.7413], ["S", "8c", 0.0591, 0.2819, 0.1529]], "relaxed_in": "r²SCAN+rVV10", "starting_structure": "a calculated one from the Open Quantum Materials Database"}, "values": {"sites": {"Sn": {"isomer_shift_mm_per_s": 1.28, "quadrupole_splitting_mm_per_s": -0.29, "Vzz_1e21_V_per_m2": 3.44, "asymmetry": 0.14, "Vzz_axis": "towards a neighbouring S"}}}, "ground_state": {"method": "r²SCAN+rVV10", "program": "dft", "energy_above_hull_meV_per_atom": 13, "magnetic_order": "none"}, "notes_on_the_results": {"notes": ["By Löwdin's projections, Sn's valence shell holds 1.13 s and 2.00 p electrons, of which the p orbital along the axis of Vzz holds 0.66 electrons, and the two across it 0.67 each on average. These counts move charge from anions to cations, so they compare only between sites with like neighbours, and to about 0.03 electron. In our tests an imbalance of under 0.2 electron followed the gradient poorly. In a few test crystals an s electron was worth about +3.6 mm/s of shift, and a p electron −0.4.", "The remaining notes are on the crystal's structure and ground state.", "The crystal lies 13 meV per atom above another structure of this formula, one from the Materials Project in space group P2_1/c."]}, "run_times": {"this_property": ["r²SCAN+rVV10 single point with electric field gradients (14 atoms, 96 k-points): 32 s on 4 vCPUs (AMD EPYC).", "r²SCAN+rVV10 single point (14 atoms, 96 k-points): 42 s on 4 vCPUs (AMD EPYC).", "Together these used 4.9 vCPU-minutes."]}}